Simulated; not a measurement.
{"formula": "CaZn2N2", "space_group": "P-3m1", "property": "the gap in a hybrid whose exact exchange follows the crystal's screening at every distance", "method": {"name": "a range-separated dielectric-dependent hybrid, starting from the crystal as relaxed in r²SCAN", "program": "dft", "run_in": "DD-RSH-CAM with spin–orbit coupling", "in_general": "DD-RSH-CAM (Chen et al., 2018, Phys. Rev. Materials 2, 073803) has full exact exchange at short range, and at long range a share 1/ε∞, by r²SCAN. Elements beyond Ni bring spin–orbit coupling, except beside some lanthanides. Zero-point motion is omitted. On 37 semiconductors without O or Cu, at measured cells, its mean error was 0.16 eV, and plain HSE06's 0.22. Many oxides' gaps are 0.5 to 1 eV too wide. The DFT code gives the permittivity, the screening and the levels. Our own scripts fit the range, and find the band edges, taking levels between the k-mesh's points from a like hybrid of shorter range."}, "notes": ["The DFT code calculated the crystal as relaxed in r²SCAN, with no atom moved, and made its orbitals self-consistent in the dielectric-dependent hybrid DD-RSH-CAM. Here its share of exact exchange falls from 100% at short range to 14.3% at long range, and the rest is PBE's. The share is half way down when two electrons are 0.34 Å apart."], "values": {"band_gap_by_DD-RSH-CAM_in_eV": 2.1, "excess_of_the_least_direct_gap_over_the_band_gap_by_DD-RSH-CAM_in_eV": 0, "electronic_permittivity_by_r²SCAN": 6.97, "inverse_range_of_the_screening_in_Å⁻¹": 1.41}, "structure": {"cell": {"a": 3.44, "c": 5.977}, "sites": [["Ca", "1a", 0, 0, 0], ["Zn", "2d", "1/3", "2/3", 0.3617], ["N", "2d", "1/3", "2/3", 0.7387]], "relaxed_in": "r²SCAN", "starting_structure": "a calculated one from the Materials Project"}, "notes_on_the_results": {"notes": ["The share at long range is the inverse of the electronic permittivity, which by perturbation theory in r²SCAN is 6.97, the mean of the principal values 6.92, 6.92 and 7.09.", "The inverse range, μ = 1.41 Å⁻¹, is fitted to the screening, as calculated at 244 wavevectors in the random-phase approximation on r²SCAN's bands.", "Band gap in DD-RSH-CAM, with spin–orbit coupling: 2.10 eV, direct, at Γ. Without the coupling the band gap is the same."]}, "run_times": {"this_calculation": ["r²SCAN DFPT permittivity and Born charges with their ground state (5 atoms, 450 k-points, further k-points of its own for the field's response): 35 s on 4 vCPUs (Intel Xeon 6975P-C).", "RPA@r²SCAN dielectric matrix at one q-point with its ground state (5 atoms, 9 k-points, 550 empty bands, 150 eV screening cutoff): 3 s on 4 vCPUs (AMD EPYC).", "DD-RSH-CAM single point (5 atoms, 288 k-points): 19 s on 16 vCPUs (AMD EPYC).", "r²SCAN+SOC single point with band energies (5 atoms, 144 k-points, with a search for the band edges over many further k-points): 7 s on 4 vCPUs (Intel Xeon 6975P-C).", "DD-RSH-CAM+SOC single point (5 atoms, 288 k-points): 76 s on 16 vCPUs (AMD EPYC).", "Together these used 28 vCPU-minutes."]}}